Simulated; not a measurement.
{"series": "surface segregation, as the crystal changes (dopant: Sn; face: (111); cover: H)", "what_changes": "the crystal", "about": "These values are gathered from the members' own records, and the series may have further members that aren't given here. A pair of members is compared in the methods that have both. The methods disagree on it if two put it in opposite orders, each by more than any stated margin, and it's otherwise too close to tell if one is within that margin. Signs are counted likewise. A percentage is null where the mean size is within the margin. Agreement between methods doesn't show that they're right.", "quantities": [{"quantity": "the segregation energy from a deep layer to the lowest site in the outermost layer of the atoms that it replaces, with any cover left in place, in eV", "methods_and_checks": ["Plane-wave PAW DFT on slabs in the DFT code, with no zero-point terms. The structures were relaxed with r²SCAN+rVV10, and any other method is a single point on those. This sort of step missed our check against measurements. Against 6 measured segregation enthalpies on Si(001) and Ge(001), r²SCAN+rVV10 was off by 0.29 eV on average (53% of their mean size), and too low in 4. On the same structures the error was 0.30 eV (53%) in HSE06-D3(BJ), 0.26 eV (47%) in rev-vdW-DF2, 0.28 eV (51%) in RPBE. Of 9 differences over 0.3 eV between those cases, r²SCAN+rVV10 had the right sign in 8, and was off by 0.39 eV (72%) on average. The references are all one laboratory's, from growth that may not have reached equilibrium, and no compound was checked. RPBE has no dispersion term, so can put a state that dispersion binds, as it does a large adsorbed molecule, far too high. The methods' agreement is therefore also counted without it. "], "members": [{"member": "Ge", "r²SCAN+rVV10": 0.08, "HSE06-D3(BJ)": 0.11, "rev-vdW-DF2": 0.07, "RPBE": 0.08}, {"member": "Si", "r²SCAN+rVV10": 0.11, "HSE06-D3(BJ)": 0.13, "rev-vdW-DF2": 0.09, "RPBE": 0.09}], "agreement": {"margin": 0.03, "all methods but RPBE": {"on_each_member's_sign": {"agree": 2, "disagree": 0}, "on_each_pair's_order": {"agree": 0, "disagree": 0, "too_close_to_tell": 1}}, "all methods": {"on_each_member's_sign": {"agree": 2, "disagree": 0}, "on_each_pair's_order": {"agree": 0, "disagree": 0, "too_close_to_tell": 1}}, "HSE06-D3(BJ) against r²SCAN+rVV10": {"on_each_member's_sign": {"agree": 2, "disagree": 0}, "on_each_pair's_order": {"agree": 0, "disagree": 0, "too_close_to_tell": 1}, "mean_difference": 0.025, "mean_absolute_difference_as_percent_of_the_mean_size": 26.3, "mean_absolute_difference_in_changes_between_members_as_percent_of_their_mean_size": null}, "rev-vdW-DF2 against r²SCAN+rVV10": {"on_each_member's_sign": {"agree": 2, "disagree": 0}, "on_each_pair's_order": {"agree": 0, "disagree": 0, "too_close_to_tell": 1}, "mean_difference": -0.015, "mean_absolute_difference_as_percent_of_the_mean_size": 15.8, "mean_absolute_difference_in_changes_between_members_as_percent_of_their_mean_size": null}, "RPBE against r²SCAN+rVV10": {"on_each_member's_sign": {"agree": 2, "disagree": 0}, "on_each_pair's_order": {"agree": 0, "disagree": 0, "too_close_to_tell": 1}, "mean_difference": -0.01, "mean_absolute_difference_as_percent_of_the_mean_size": 10.5, "mean_absolute_difference_in_changes_between_members_as_percent_of_their_mean_size": null}}}, {"quantity": "the segregation energy from a deep layer to the lowest site in the second outermost layer of the atoms that it replaces, with any cover left in place, in eV", "methods_and_checks": ["Plane-wave PAW DFT on slabs in the DFT code, with no zero-point terms. The structures were relaxed with r²SCAN+rVV10, and any other method is a single point on those. This sort of step missed our check against measurements. Against 6 measured segregation enthalpies on Si(001) and Ge(001), r²SCAN+rVV10 was off by 0.29 eV on average (53% of their mean size), and too low in 4. On the same structures the error was 0.30 eV (53%) in HSE06-D3(BJ), 0.26 eV (47%) in rev-vdW-DF2, 0.28 eV (51%) in RPBE. Of 9 differences over 0.3 eV between those cases, r²SCAN+rVV10 had the right sign in 8, and was off by 0.39 eV (72%) on average. The references are all one laboratory's, from growth that may not have reached equilibrium, and no compound was checked. RPBE has no dispersion term, so can put a state that dispersion binds, as it does a large adsorbed molecule, far too high. The methods' agreement is therefore also counted without it. "], "members": [{"member": "Ge", "r²SCAN+rVV10": -0.03, "HSE06-D3(BJ)": 0.01, "rev-vdW-DF2": -0.02, "RPBE": -0.02}, {"member": "Si", "r²SCAN+rVV10": -0.04, "HSE06-D3(BJ)": 0.0, "rev-vdW-DF2": -0.05, "RPBE": -0.04}], "agreement": {"margin": 0.03, "all methods but RPBE": {"on_each_member's_sign": {"agree": 0, "disagree": 0, "too_close_to_tell": 2}, "on_each_pair's_order": {"agree": 0, "disagree": 0, "too_close_to_tell": 1}}, "all methods": {"on_each_member's_sign": {"agree": 0, "disagree": 0, "too_close_to_tell": 2}, "on_each_pair's_order": {"agree": 0, "disagree": 0, "too_close_to_tell": 1}}, "HSE06-D3(BJ) against r²SCAN+rVV10": {"on_each_member's_sign": {"agree": 0, "disagree": 0, "too_close_to_tell": 2}, "on_each_pair's_order": {"agree": 0, "disagree": 0, "too_close_to_tell": 1}, "mean_difference": 0.04, "mean_absolute_difference_as_percent_of_the_mean_size": 114.3, "mean_absolute_difference_in_changes_between_members_as_percent_of_their_mean_size": null}, "rev-vdW-DF2 against r²SCAN+rVV10": {"on_each_member's_sign": {"agree": 1, "disagree": 0, "too_close_to_tell": 1}, "on_each_pair's_order": {"agree": 0, "disagree": 0, "too_close_to_tell": 1}, "mean_difference": 0.0, "mean_absolute_difference_as_percent_of_the_mean_size": 28.6, "mean_absolute_difference_in_changes_between_members_as_percent_of_their_mean_size": null}, "RPBE against r²SCAN+rVV10": {"on_each_member's_sign": {"agree": 1, "disagree": 0, "too_close_to_tell": 1}, "on_each_pair's_order": {"agree": 0, "disagree": 0, "too_close_to_tell": 1}, "mean_difference": 0.005, "mean_absolute_difference_as_percent_of_the_mean_size": 14.3, "mean_absolute_difference_in_changes_between_members_as_percent_of_their_mean_size": null}}}]}